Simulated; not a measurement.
{"formula": "CaPb2UO6", "space_group": "P2_1/c", "property": "dielectric response", "method": {"name": "r²SCAN perturbation theory, at 0 K", "program": "dft", "known_error": "In our tests of r²SCAN on salts of Pb or Bi, without spin–orbit coupling, the static permittivity was typically 17% from the measured one and up to 68% (12 crystals), and no electronic permittivity under 10 was compared with a measurement, but no tested crystal had Pa or a heavier actinide."}, "notes": ["The indices and the reflectance, at normal incidence, hold well below the gap and above the vibrations, and the polarisability is by Clausius and Mossotti's relation. A single permittivity is a mean over directions, and the single index and the reflectance follow from the mean electronic permittivity. The principal indices are listed lowest first, and the birefringence is their spread.", "Tensors have x along a and y in the plane of a and b, and a Born tensor is that of the atom at its site's listed position, with a row for each direction of the field. An element's sites are numbered in the structure's order.", "The listed frequencies are harmonic, at Γ and transverse, with each degenerate set given once. Stability away from Γ wasn't calculated.", "The remaining notes are on the crystal's structure and ground state.", "Where empty 5f levels set the gap, that in r²SCAN can be far narrower than a hybrid functional's, and we haven't tested it against measurement.", "With spin–orbit coupling a gap in r²SCAN is usually too narrow, so it needn't be nearer the real one than the gap without."], "structure": {"cell": {"a": 5.872, "b": 6.17, "c": 10.459, "beta": 123.87}, "sites": [["Ca", "2a", 0, 0, 0], ["Pb", "4e", 0.2437, 0.0493, 0.731], ["U", "2d", 0.5, 0, 0.5], ["O", "4e", 0.1674, 0.1692, 0.4771], ["O", "4e", 0.279, 0.727, 0.4518], ["O", "4e", 0.355, 0.0441, 0.2601]], "relaxed_in": "r²SCAN", "starting_structure": "a calculated one from the Materials Project"}, "values": {"static_permittivity": 37.7, "electronic_permittivity": 5.18, "ionic_permittivity": 32.5, "refractive_index": 2.28, "principal_refractive_indices": [2.23, 2.248, 2.348], "birefringence": 0.118, "reflectance_below_the_gap": 0.152, "electronic_polarisability_Å3_per_formula_unit": 21.9, "static_permittivity_tensor": [[33.2, 0, 14.0], [0, 26.7, 0], [14.0, 0, 53.2]], "electronic_permittivity_tensor": [[5.51, 0, -0.02], [0, 4.97, 0], [-0.02, 0, 5.05]], "born_charges_e": [{"site": "Ca", "mean": 2.93, "tensor": [[2.74, 0.27, -0.04], [-0.15, 3.19, 0.25], [0.29, 0.19, 2.87]]}, {"site": "Pb", "mean": 3.32, "tensor": [[3.61, 0.39, 0.16], [0.18, 3.03, 0.09], [-0.08, 0.3, 3.31]]}, {"site": "U", "mean": 5.44, "tensor": [[6.24, 0.36, -0.4], [1.08, 5.17, -0.43], [0.1, 0.12, 4.89]]}, {"site": "O1", "mean": -2.55, "tensor": [[-3.45, 0.73, -0.3], [0.38, -1.92, -0.07], [-0.02, 0.02, -2.28]]}, {"site": "O2", "mean": -2.39, "tensor": [[-2.18, -0.79, -0.38], [-0.86, -3.19, -0.5], [-0.37, -0.66, -1.79]]}, {"site": "O3", "mean": -2.56, "tensor": [[-2.47, 0.35, 0.74], [0.54, -2.09, 0.53], [0.26, 0.62, -3.11]]}], "infrared_active_frequencies_cm-1": [49, 55, 56, 59, 80, 80, 90, 104, 119, 164, 188, 194, 204, 207, 216, 222, 236, 238, 238, 249, 265, 274, 279, 286, 292, 350, 356, 454, 476, 487, 488, 533, 552], "permittivity_that_each_adds": [0.84, 0.0, 14.8, 0.46, 0.76, 3.84, 0.0, 2.72, 0.04, 0.63, 0.07, 1.15, 0.0, 0.32, 1.03, 0.7, 0.02, 0.14, 0.07, 1.31, 0.01, 0.06, 0.24, 0.11, 1.07, 0.17, 0.0, 0.6, 0.18, 0.49, 0.04, 0.2, 0.39], "other_optical_frequencies_cm-1": [47, 53, 55, 72, 73, 93, 152, 161, 171, 200, 217, 228, 254, 257, 287, 290, 328, 385, 401, 405, 430, 517, 694, 700], "highest_polar_longitudinal_frequency_cm-1": 649}, "ground_state": {"method": "r²SCAN", "program": "dft", "energy_above_hull_meV_per_atom": 61, "magnetic_order": "none"}, "notes_on_the_results": {"notes": ["Of the 32.5 that the ions add to the mean permittivity, 14.8 comes from the vibration at 56 cm⁻¹ (kinetic energy 40% Pb, 30% U and 29% O), 3.84 from that at 80 cm⁻¹ (49% Pb, 35% U and 15% O) and 2.72 from that at 104 cm⁻¹ (39% Pb, 31% U and 23% O). The lowest vibration that adds 0.1 or more is at 49 cm⁻¹ (89% Pb), and adds 0.84. The polar vibrations' mean frequency, weighted by what each adds and taken over inverse squares, is 72 cm⁻¹.", "The lowest optical vibration's kinetic energy is 94% Pb, and the highest one's 100% O.", "The structure's symmetry forbids piezoelectricity."]}, "run_times": {"this_property": ["r²SCAN DFPT Γ-point phonons, permittivity and Born charges with their ground state (20 atoms, 60 k-points, 144-point k-mesh for the field's response in a reduced basis): 23 min on 16 vCPUs (AMD EPYC)."]}}